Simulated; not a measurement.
{"formula": "Zr5Fe2Bi", "space_group": "I4/mcm", "property": "Bader charges", "method": {"name": "r²SCAN, with Bader's analysis of the density", "program": "our DFT code", "known_error": "In our tests on over 100 crystals, our DFT code's and VASP's mean charges of an element differed by 0.01 e in the median, and by about 0.3 e at most, in perchlorates, where our DFT code's match a calculation with all the electrons."}, "notes": ["Sites are numbered by element in the order of the structure's list, and are given only where an element's atoms differ by 0.05 e or more.", "A Bader charge is not an oxidation state: in a salt it's usually smaller, and in an alloy it also counts how the atoms share the space.", "Our own script averages the atoms' charges, and gives any maximum of the density on a bond between two like atoms of a non-metal or metalloid to those atoms.", "Electrons between the atoms, as in an electride, count as an atom's unless the density has a maximum there.", "The values leave out spin–orbit coupling.", "The remaining notes are on the crystal's structure and ground state.", "r²SCAN puts the magnetic metals Cr, Fe and Co too low in energy beside many of their compounds, so one that has been made can seem unstable, most of all where that element is among its competing phases.", "r²SCAN can give a metal moments that are too large, or that the real one lacks, and can choose the wrong order."], "caution": "The crystal's structure or ground state is in some doubt; see the notes after the results.", "values": {"mean_charges_e": {"Zr": 1.05, "Fe": -1.78, "Bi": -1.7}, "charges_of_unlike_sites_e": {"Zr1": 0.99, "Zr2": 1.07}, "mean_basin_volumes_Å3": {"Zr": 17.9, "Fe": 21.6, "Bi": 33.8}}, "structure": {"cell": {"a": 7.108, "c": 13.202}, "sites": [["Zr", "4c", 0, 0, 0], ["Zr", "16l", 0.1543, 0.6543, 0.1353], ["Fe", "8h", 0.3609, 0.8609, 0], ["Bi", "4a", 0, 0, 0.25]], "relaxed_in": "r²SCAN", "starting_structure": "a calculated one from the Alexandria database"}, "ground_state": {"method": "r²SCAN", "program": "our DFT code", "energy_above_hull_meV_per_atom": 115, "magnetic_order": "antiferromagnetic"}, "notes_on_the_results": {"notes": ["The remaining notes are on the crystal's structure and ground state.", "In its magnetic order, a distortion shifts atoms by up to 0.03 Å, which is averaged out in the structure that is given."]}, "run_times": {"this_property": ["Our DFT code, r²SCAN single point with Bader charges (32 atoms, 128 k-points, spin-polarised): 3.2 min on 16 vCPUs (Intel Xeon)."]}}